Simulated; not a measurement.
{"formula": "NaCrSnS4", "space_group": "Pm", "property": "Bader charges", "method": {"name": "r²SCAN, with Bader's analysis of the density", "program": "our DFT code", "known_error": "In our tests on over 100 crystals, our DFT code's and VASP's mean charges of an element differed by 0.01 e in the median, and by about 0.3 e at most, in perchlorates, where our DFT code's match a calculation with all the electrons."}, "notes": ["Sites are numbered by element in the order of the structure's list, and are given only where an element's atoms differ by 0.05 e or more.", "A Bader charge is not an oxidation state: in a salt it's usually smaller, and in an alloy it also counts how the atoms share the space.", "Our own script averages the atoms' charges, and gives any maximum of the density on a bond between two like atoms of a non-metal or metalloid to those atoms.", "The values leave out spin–orbit coupling.", "The remaining notes are on the crystal's structure and ground state.", "r²SCAN can choose the wrong magnetic order, or give one to a crystal that really has none."], "caution": "The crystal's structure or ground state is in some doubt; see the notes after the results.", "values": {"mean_charges_e": {"Na": 0.88, "Cr": 1.43, "Sn": 1.71, "S": -1.0}, "charges_of_unlike_sites_e": {"S1": -0.97, "S2": -0.96, "S3": -1.05, "S4": -1.04}, "mean_basin_volumes_Å3": {"Na": 10.2, "Cr": 9.8, "Sn": 14.2, "S": 29.1}}, "structure": {"cell": {"a": 6.212, "b": 3.627, "c": 7.22, "beta": 107.78}, "sites": [["Na", "1a", 0, 0, 0], ["Cr", "1a", 0.1444, 0, 0.5112], ["Sn", "1b", 0.6436, 0.5, 0.4997], ["S", "1a", 0.5402, 0, 0.7077], ["S", "1a", 0.7563, 0, 0.2985], ["S", "1b", 0.0587, 0.5, 0.7053], ["S", "1b", 0.224, 0.5, 0.3127]], "relaxed_in": "r²SCAN", "starting_structure": "a calculated one, made by putting other elements into a structure from the Materials Project or the Crystallography Open Database and relaxing it with the learned potential PET-OMat"}, "ground_state": {"method": "r²SCAN", "program": "our DFT code", "energy_above_hull_meV_per_atom": 7, "magnetic_order": "antiferromagnetic"}, "notes_on_the_results": {"notes": ["The basins leave out 3% of the cell, where the density is under 0.001 electrons per bohr³.", "The remaining notes are on the crystal's structure and ground state.", "The crystal lies 7 meV per atom above another structure of this formula, one from our own calculations in space group P2/m.", "Without a U, the gap in r²SCAN of a compound with moments on an open d shell can be several times too narrow."]}, "run_times": {"this_property": ["Our DFT code, r²SCAN single point with Bader charges (14 atoms, 120 k-points, spin-polarised): 26 s on 16 vCPUs (Intel Xeon)."]}}